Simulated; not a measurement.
{"formula": "Ba2Ca2Bi2S", "space_group": "I4/mmm", "property": "relaxed structure and formation energy", "method": {"name": "r²SCAN+rVV10", "program": "our DFT code", "known_error": "On compounds with a large volume per atom in our tests, it missed measured formation enthalpies by 0.06 eV per atom and volumes by 1.7% on average."}, "notes": ["A learned potential took the relaxation's first steps, and DFT finished it. No distortion of lower symmetry was looked for, except any that an order of spins or orbitals brings, so the crystal may be unstable against one.", "The values with spin–orbit coupling rest on a further run, with no atom moved. All the others leave it out. In our tests on six compounds, our DFT code and VASP differed by 0.01 eV per atom on average in the coupling's effect on the formation energy.", "The hull is built from a list of measured and predicted phases of these elements, in the same method. Most of those were relaxed by a learned potential and then loosely by DFT, which in a few left the potential's cell as it was.", "Without spin–orbit coupling, which lowers free atoms of Tl, Pb, Bi and Po, the cohesive energy is too high.", "The formation energy is relative to bcc Ba, fcc Ca, rhombohedral Bi and orthorhombic S₈.", "Our list of phases has no other structure of this formula, so none was compared.", "Its two gaps alone don't show whether spin–orbit coupling has inverted the bands.", "Without spin–orbit coupling, the gap in r²SCAN+rVV10 of a compound of Pb, Bi or Po can be far wider than the real one, as it is in PbTe and Bi₂Te₃.", "With spin–orbit coupling a gap in r²SCAN+rVV10 is usually too narrow, unless the bands are inverted, so it needn't be nearer the real one than the gap without."], "structure": {"cell": {"a": 5.262, "c": 18.176}, "sites": [["Ba", "4e", 0, 0, 0.173], ["Ca", "4c", 0, 0.5, 0], ["Bi", "4e", 0, 0, 0.373], ["S", "2a", 0, 0, 0]], "relaxed_in": "r²SCAN+rVV10", "before_relaxation": {"source": "a calculated one from the Alexandria database", "space_group": "I4/mmm", "cell": {"a": 5.313, "c": 18.408}, "sites": [["Ba", "4e", 0, 0, 0.1726], ["Ca", "4c", 0, 0.5, 0], ["Bi", "4e", 0, 0, 0.3728], ["S", "2a", 0, 0, 0]]}}, "values": {"formation_energy_eV_per_atom": -1.566, "energy_above_hull_meV_per_atom": 0, "cohesive_energy_eV_per_atom": 4.0, "band_gap_eV": 0.79, "gap_is_direct": true, "least_direct_gap_eV": 0.79, "density_g_per_cm3": 5.31, "volume_Å3_per_atom": 35.95, "magnetic_order": "none", "formation_energy_with_spin_orbit_eV_per_atom": -1.548, "band_gap_with_spin_orbit_eV": 0.28, "least_direct_gap_with_spin_orbit_eV": 0.28, "dimensions_of_bonding": 3, "is_polar": false, "nearest_neighbours_Å": {"Ca–S": 2.63, "Ba–S": 3.14, "Ca–Bi": 3.5}, "neighbours": {"Ba": "1 S at 3.14 Å and 5 Bi (1 at 3.63 and 4 at 3.81 Å)", "Ca": "2 S at 2.63 Å (180° apart) and 4 Bi at 3.50 Å", "Bi": "4 Ca at 3.50 Å and 5 Ba (1 at 3.63 and 4 at 3.81 Å)", "S": "4 Ca at 2.63 Å and 2 Ba at 3.14 Å [SCa₄Ba₂ octahedron]"}, "shortest_distances_of_other_pairs_Å": {"Ca–Ca": 3.72}, "lowest_mixture_of_other_formulas": [{"formula": "Ba3Bi2", "space_group": "I-42d", "share_of_atoms": 0.357, "formation_energy_eV_per_atom": -1.177, "structure_is_by_analogy": true}, {"formula": "BaCa2Bi2", "space_group": "P-3m1", "share_of_atoms": 0.357, "formation_energy_eV_per_atom": -1.133, "structure_is_by_analogy": true}, {"formula": "CaS", "space_group": "Fm-3m", "share_of_atoms": 0.286, "formation_energy_eV_per_atom": -2.485, "structure_is_from": "the Materials Project"}], "energy_above_that_mixture_meV_per_atom": -31}, "notes_on_the_results": {"notes": ["The relaxed crystal is itself among the listed phases, one from Alexandria.", "No moments survive from a start with parallel spins.", "The band gap is direct, at the zone-boundary point k = (0, 0, 1). Here k is in the reciprocal axes of the conventional cell."]}, "run_times": {"relaxation_and_ground_state": ["The learned potential PET-MAD, first guess at the structure, which DFT may not use (7 atoms): 11 s on 4 vCPUs (Intel Xeon).", "Our DFT code, r²SCAN+rVV10 single point, 2 runs (7 atoms): 9 s (75 k-points) and 25 s (36 k-points, spin-polarised) on 4 vCPUs.", "Our DFT code, r²SCAN+rVV10 relaxation (7 atoms, 64 k-points, 5 steps): 57 s on 4 vCPUs (Intel Xeon).", "Our DFT code, r²SCAN+rVV10 relaxation (7 atoms, 147 k-points, 2 steps): 15 s on 16 vCPUs (Intel Xeon).", "Our DFT code, r²SCAN+rVV10 single point with band energies, 4 runs (7 atoms, 100 k-points): from 11 s (bands at 4 k-points) to 21 s (bands at 55 k-points) on 4 vCPUs, summing to 58 s.", "Our DFT code, r²SCAN+rVV10+SOC single point with band energies, 2 runs (7 atoms, 75 k-points): 13 s (bands at 8 k-points) and 31 s (with a search for the band edges) on 16 vCPUs (AMD EPYC).", "Together these used 26 vCPU-minutes."]}}